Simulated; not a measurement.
{"formula": "Rb2HfS3", "space_group": "Cmcm", "property": "relaxed structure and formation energy", "method": {"name": "r²SCAN+rVV10", "program": "dft"}, "notes": ["A learned potential took the relaxation's first steps, and DFT finished it. No distortion of lower symmetry was looked for, except any that an order of spins or orbitals brings, so the crystal may be unstable against one.", "The values with spin–orbit coupling rest on a further run, with no atom moved. All the others leave it out.", "The hull is built from a list of measured and predicted phases of these elements, in the same method. Most of those were relaxed by a learned potential and then loosely by DFT, which in a few left the potential's cell as it was.", "In our tests the cohesive energies of 22 transition metals missed by 0.4 eV per atom on average, and a compound carries its elements' errors in proportion.", "A label such as S1 counts that element's sites, in the structure's order.", "The formation energy is relative to bcc Rb, hcp Hf and orthorhombic S₈.", "The gap in r²SCAN+rVV10 is typically 20 to 30% too narrow, by our tests."], "structure": {"cell": {"a": 12.133, "b": 8.772, "c": 6.77}, "sites": [["Rb", "8g", 0.1564, 0.1626, 0.25], ["Hf", "4c", 0, 0.5841, 0.25], ["S", "4c", 0, 0.8501, 0.25], ["S", "8e", 0.3602, 0, 0]], "relaxed_in": "r²SCAN+rVV10", "before_relaxation": {"source": "a calculated one from the Alexandria database", "space_group": "C2/c", "cell": {"a": 12.547, "b": 8.822, "c": 6.852, "beta": 91.95}, "sites": [["Rb", "8f", 0.1587, 0.1591, 0.2345], ["Hf", "4e", 0, 0.5836, 0.25], ["S", "4e", 0, 0.8493, 0.25], ["S", "8f", 0.1357, 0.4927, 0.5018]]}}, "values": {"formation_energy_eV_per_atom": -1.735, "energy_above_hull_meV_per_atom": 0, "cohesive_energy_eV_per_atom": 4.66, "band_gap_eV": 2.24, "gap_is_direct": true, "least_direct_gap_eV": 2.24, "density_g_per_cm3": 4.11, "volume_Å3_per_atom": 30.02, "magnetic_order": "none", "formation_energy_with_spin_orbit_eV_per_atom": -1.734, "band_gap_with_spin_orbit_eV": 2.24, "least_direct_gap_with_spin_orbit_eV": 2.24, "dimensions_of_bonding": 3, "is_polar": false, "nearest_neighbours_Å": {"Hf–S": 2.33, "Rb–S": 3.32}, "neighbours": {"Rb": "7 S (5 at 3.32 to 3.42 and 2 at 3.88 Å) and 1 Rb at 3.79 Å [1 more S at 4.48 Å]", "Hf": "5 S (1 at 2.33 and 4 at 2.51 Å) [HfS₅ square pyramid]", "S1": "1 Hf at 2.33 Å and 6 Rb (2 at 3.33 and 4 at 3.88 Å)", "S2": "2 Hf at 2.51 Å (95° apart) and 4 Rb (2 at 3.32 and 2 at 3.42 Å)"}, "shortest_distances_of_other_pairs_Å": {"Hf–Hf": 3.69}, "lowest_mixture_of_other_formulas": [{"formula": "Rb4HfS4", "space_group": "P-43n", "share_of_atoms": 0.562, "formation_energy_eV_per_atom": -1.609, "structure_is_by_analogy": true}, {"formula": "RbHf2S4", "space_group": "Pmmn", "share_of_atoms": 0.292, "formation_energy_eV_per_atom": -1.832, "structure_is_by_analogy": true}, {"formula": "Rb2HfS4", "space_group": "Pbca", "share_of_atoms": 0.146, "formation_energy_eV_per_atom": -1.521, "structure_is_from": "the Materials Project"}], "energy_above_that_mixture_meV_per_atom": -74}, "notes_on_the_results": {"notes": ["The crystal's relaxation began in space group C2/c with 12 atoms in the primitive cell, and ended within 0.03 Å of the higher symmetry of space group Cmcm.", "Through its 5 S, Hf shares edges with 2 Hf. That count leaves out Rb.", "Another structure of this formula, one from Alexandria in space group Pnma, is level with the crystal, and has nearly the same volume.", "No moments survive from a start with parallel spins.", "The band gap is direct, at the zone-boundary point k = (1, 0, 0). Here k is in the reciprocal axes of the conventional cell."], "on_the_method": {"known_error": "On compounds with a large volume per atom in our tests, it missed measured formation enthalpies by 0.06 eV per atom and volumes by 1.7% on average. Its competing phases and elements may have used any of our builds. Put on one zero, their energies agreed within 0.13 meV per atom in nine of ten, but about one magnetic run in fifty ended in another state."}}, "run_times": {"relaxation_and_ground_state": ["The learned potential PET-MAD, first guess at the structure, which DFT may not use (12 atoms): 11 s on 4 vCPUs (Intel Xeon).", "r²SCAN+rVV10 single point, 2 runs (12 atoms): 14 s (30 k-points, spin-polarised) and 16 s (24 k-points) on 4 vCPUs.", "r²SCAN+rVV10 relaxation, 3 runs (12 atoms): from 6 s (30 k-points, 4 steps) to 9 s (30 k-points, 7 steps) on 16 vCPUs (AMD EPYC), summing to 23 s.", "r²SCAN+rVV10 single point with band energies (12 atoms, 30 k-points, bands at 75 k-points): 8 s on 16 vCPUs (AMD EPYC).", "r²SCAN+rVV10 single point with band energies (12 atoms, 30 k-points, bands at 5 k-points): 7 s on 4 vCPUs (AMD EPYC).", "r²SCAN+rVV10+SOC single point with band energies (12 atoms, 24 k-points, bands at 10 k-points): 13 s on 16 vCPUs (Intel Xeon).", "Together these used 15 vCPU-minutes."]}}